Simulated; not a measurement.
{"formula": "Y3InTe6", "space_group": "Cmc2_1", "property": "effective masses", "method": {"name": "r²SCAN+rVV10 without spin–orbit coupling or phonons, as the bare bands' conductivity masses, averaged over each edge's carriers at 300 K", "program": "The DFT code and BoltzTraP2 26.3.1", "known_error": "In our tests against HSE06 with spin–orbit coupling, r²SCAN's mean masses were 8% off for the electrons of 12 semiconductors and 13% off for the holes of nine, which were mostly too light."}, "notes": ["A carrier's mass is the harmonic mean over directions.", "The distance to the next band is the least at one k-point, among the states within 0.1 eV of the edge.", "Spin–orbit coupling on its heavy atoms can change the masses markedly.", "Coordinates of k are in the reciprocal axes of the conventional cell.", "The remaining notes are on the crystal's structure and ground state.", "Without spin–orbit coupling, a narrow gap in r²SCAN+rVV10 of a compound of Sb, Te, Hg or Tl can be too wide as well as too narrow.", "With spin–orbit coupling a gap in r²SCAN+rVV10 is usually too narrow, so it needn't be nearer the real one than the gap without."], "caution": "Some of these results are doubtful; see the notes after them.", "structure": {"cell": {"a": 12.069, "b": 14.922, "c": 7.32}, "sites": [["Y", "4a", 0, 0.0923, 0], ["Y", "8b", 0.1825, 0.4037, 0.108], ["In", "4a", 0, 0.2935, 0.6355], ["Te", "4a", 0, 0.2769, 0.2596], ["Te", "4a", 0, 0.4655, 0.8019], ["Te", "8b", 0.1641, 0.0391, 0.3008], ["Te", "8b", 0.1759, 0.2262, 0.8424]], "relaxed_in": "r²SCAN+rVV10", "starting_structure": "a calculated one from the Alexandria database"}, "values": {"electron_mass_mₑ": 0.63, "electron_masses_by_direction_mₑ": {"along c": 0.38, "along b": 0.69, "along a": 1.5}, "electron_density_of_states_mass_mₑ": 1.2, "effective_density_of_conduction_states_at_300_K_per_cm3": 3.3e+19, "conduction_bottom_at": "near k = (0, 0, 0.33)", "distance_to_the_next_conduction_band_eV": 0.13, "hole_mass_mₑ": 0.46, "hole_masses_by_direction_mₑ": {"along a": 0.19, "along c": 0.87, "along b": 17}, "hole_density_of_states_mass_mₑ": 1.1, "effective_density_of_valence_states_at_300_K_per_cm3": 3.1e+19, "valence_top_at": "zone-boundary point k = (0, 1, 0)", "distance_to_the_next_valence_band_eV": 0.21}, "ground_state": {"method": "r²SCAN+rVV10", "program": "dft", "energy_above_hull_meV_per_atom": 50, "magnetic_order": "none"}, "notes_on_the_results": {"notes": ["With spin–orbit coupling the valence top is at Γ, so the holes' masses may differ from these.", "The remaining notes are on the crystal's structure and ground state.", "The ground state's band edges weren't searched for again with spin–orbit coupling, so its gap with that may be too wide."]}, "run_times": {"this_property": ["r²SCAN+rVV10 single point with band energies, 6 runs (20 atoms, 16 k-points): from 18 s (bands at 24 k-points) to 2.2 min (bands at 253 k-points) on 16 vCPUs (AMD EPYC), summing to 9.8 min.", "BoltzTraP2, band interpolation and Boltzmann transport (20 atoms, 6 bands, 643 irreducible k-points): 10 s on 4 vCPUs (AMD EPYC).", "Together these used 2.6 vCPU-hours."]}}